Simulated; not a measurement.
{"formula": "Sr2In2Bi2As", "space_group": "C2/m", "property": "relaxed structure and formation energy", "method": {"name": "r²SCAN+rVV10", "program": "dft"}, "notes": ["A learned potential took the relaxation's first steps, and DFT finished it. No distortion of lower symmetry was looked for, except any that an order of spins or orbitals brings, so the crystal may be unstable against one.", "The hull is built from a list of measured and predicted phases of these elements, in the same method. Most of those were relaxed by a learned potential and then loosely by DFT, which in a few left the potential's cell as it was.", "Without spin–orbit coupling, which lowers free atoms of Tl, Pb, Bi and Po, the cohesive energy is too high.", "The states at the Fermi level are averaged over about 0.1 eV.", "Our list of phases has no other structure of this formula, so none was compared."], "values": {"formation_energy_eV_per_atom": -0.676, "energy_above_hull_meV_per_atom": 92, "cohesive_energy_eV_per_atom": 3.15, "band_gap_eV": 0.0, "states_at_fermi_level_per_eV_per_atom": 0.27, "unenhanced_sommerfeld_coefficient_mJ_per_K2_per_mol_of_atoms": 0.64, "density_g_per_cm3": 6.8, "volume_Å3_per_atom": 31.3, "magnetic_order": "none", "formation_energy_with_spin_orbit_eV_per_atom": -0.678, "band_gap_with_spin_orbit_eV": 0.0, "states_at_fermi_level_with_spin_orbit_per_eV_per_atom": 0.26, "dimensions_of_bonding": 3, "is_polar": false, "nearest_neighbours_Å": {"In–As": 2.66, "Sr–As": 3.07, "In–Bi": 3.14}, "neighbours": {"Sr": "2 As at 3.07 Å (89° apart), 5 Bi (1 at 3.44, 2 at 3.71 and 2 at 3.97 Å) and 1 In at 3.48 Å", "In": "1 As at 2.66 Å, 2 In at 3.06 Å and 2 Bi at 3.14 Å", "Bi": "2 In at 3.14 Å, 2 Bi at 3.32 Å and 5 Sr (1 at 3.44, 2 at 3.71 and 2 at 3.97 Å)", "As": "2 In at 2.66 Å (180° apart) and 4 Sr at 3.07 Å [AsIn₂Sr₄ octahedron]"}, "lowest_mixture_of_other_formulas": [{"formula": "Sr5In2Bi6", "space_group": "Pbam", "share_of_atoms": 0.464, "formation_energy_eV_per_atom": -0.859, "structure_is_from": "the Materials Project"}, {"formula": "SrIn2As2", "space_group": "P6_3/mmc", "share_of_atoms": 0.357, "formation_energy_eV_per_atom": -0.797, "structure_is_from": "the Materials Project"}, {"formula": "SrIn2Bi2", "space_group": "P6_3/mmc", "share_of_atoms": 0.179, "formation_energy_eV_per_atom": -0.474, "structure_is_by_analogy": true}], "energy_above_that_mixture_meV_per_atom": 92}, "structure": {"cell": {"a": 12.895, "b": 4.295, "c": 8.518, "beta": 111.76}, "sites": [["Sr", "4i", 0.4877, 0, 0.7367], ["In", "4i", 0.222, 0, 0.1062], ["Bi", "4i", 0.2013, 0, 0.6046], ["As", "2a", 0, 0, 0]], "relaxed_in": "r²SCAN+rVV10", "before_relaxation": {"source": "a calculated one from the Alexandria database", "space_group": "C2/m", "cell": {"a": 13.112, "b": 4.339, "c": 8.68, "beta": 111.96}, "sites": [["Sr", "4i", 0.4871, 0, 0.7401], ["In", "4i", 0.223, 0, 0.1104], ["Bi", "4i", 0.2007, 0, 0.599], ["As", "2a", 0, 0, 0]]}}, "notes_on_the_results": {"notes": ["The values with spin–orbit coupling rest on a further run, with no atom moved. All the others leave it out. The coupling's change in the states at the Fermi level is only rough, above all near a band's edge, since its tetrahedra aren't corrected for the bands' curvature.", "The formation energy is relative to fcc Sr (ferromagnetic in r²SCAN+rVV10, unlike the real metal; the moments lower that metal by about 8 meV per Sr atom), fcc In, rhombohedral Bi and grey As.", "No moments survive from a start with parallel spins."], "on_the_method": {"known_error": "On compounds with a large volume per atom in our tests, it missed measured formation enthalpies by 0.06 eV per atom and volumes by 1.7% on average. Its competing phases and elements may have used any of our builds. Put on one zero, their energies agreed within 0.13 meV per atom in nine of ten, but about one magnetic run in fifty ended in another state."}}, "run_times": {"relaxation_and_ground_state": ["The learned potential PET-MAD, first guess at the structure, which DFT may not use (7 atoms): 7 s on 4 vCPUs (AMD EPYC).", "r²SCAN+rVV10 single point, 2 runs (7 atoms): 8 s (144 k-points, light settings) and 14 s (48 k-points, spin-polarised) on 4 vCPUs (AMD EPYC).", "r²SCAN+rVV10 single point, 2 runs (7 atoms): 10 s (450 k-points) and 10 s (144 k-points, spin-polarised, light settings) on 16 vCPUs (Intel Xeon).", "r²SCAN+rVV10 relaxation (7 atoms, 200 k-points, 6 steps): 20 s on 16 vCPUs (Intel Xeon).", "r²SCAN+rVV10 single point with band energies (7 atoms, 240 k-points, bands at 282 k-points): 18 s on 16 vCPUs (Intel Xeon).", "r²SCAN+rVV10 single point with density of states (7 atoms, 108 k-points, 864-point k-mesh for the density of states): 5 s on 16 vCPUs (AMD EPYC).", "r²SCAN+rVV10+SOC single point with density of states (7 atoms, 108 k-points, 864-point k-mesh for the density of states): 42 s on 16 vCPUs (Intel Xeon).", "Together these used 30 vCPU-minutes."]}}